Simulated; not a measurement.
{"formula": "EuI3", "space_group": "Cmcm", "property": "magnetic ordering temperature, exchange couplings and magnons", "method": {"name": "r²SCAN+U (U = 5.4 eV on Eu) linear response, with a classical Monte Carlo", "program": "The DFT code and UppASD 6.0.2"}, "notes": ["These values belong to the calculated collinear order, which may well not be the real one, and another order would have others.", "The spins are turned slightly, with all the electrons free to relax, and the energy is mapped on E = −Σ J e·e over pairs of unit vectors, so a positive J favours parallel spins.", "The model leaves out anisotropy, which can hold a collinear order against a small gain.", "The Curie–Weiss temperature is much rougher than an ordering temperature, and can have the wrong sign where couplings compete.", "A coupling's neighbours are the number of such pairs that an atom of its first site has, on average.", "An element's sites are numbered as they come in the structure.", "The values leave out spin–orbit coupling.", "The remaining notes are on the crystal's structure and ground state.", "r²SCAN can make the volume of a compound of divalent Eu 5% too small."], "caution": "Some of these results are doubtful; see the notes after them.", "values": {"curie_temperature_K": null, "mean_field_temperature_K": null, "curie_weiss_temperature_K": 57, "model_keeps_the_order": false, "magnon_bandwidth_meV": null, "mean_spins_with_what_they_induce_μB": {"Eu": 6.33}, "chief_couplings": [{"pair": "Eu–Eu", "distance_Å": 4.3, "neighbours": 2, "J_meV": 3.31}, {"pair": "Eu–Eu", "distance_Å": 5.39, "neighbours": 4, "J_meV": 1.58}, {"pair": "Eu–Eu", "distance_Å": 7.43, "neighbours": 4, "J_meV": 0.19}, {"pair": "Eu–Eu", "distance_Å": 8.13, "neighbours": 4, "J_meV": 0.72}, {"pair": "Eu–Eu", "distance_Å": 10.78, "neighbours": 4, "J_meV": -0.26}, {"pair": "Eu–Eu", "distance_Å": 13.11, "neighbours": 4, "J_meV": -0.3}]}, "structure": {"cell": {"a": 4.301, "b": 14.221, "c": 9.887}, "sites": [["Eu", "4c", 0, 0.2454, 0.25], ["I", "4c", 0, 0.5836, 0.25], ["I", "8f", 0, 0.1409, 0.5659]], "relaxed_in": "r²SCAN+rVV10", "starting_structure": "a calculated one, made by putting other elements into a structure from the Materials Project or the Crystallography Open Database and relaxing it with the learned potential PET-OMat"}, "ground_state": {"method": "r²SCAN+rVV10", "program": "dft", "energy_above_hull_meV_per_atom": 27, "magnetic_order": "ferromagnetic", "kind_of_order_is_decided_in_this_method": false}, "notes_on_the_results": {"notes": ["An oxide or a halide without a gap is often a false metal, whose couplings can be far from the real crystal's.", "Europium's couplings are weak, so they can be sensitive to the PAW data, to the U, and to the orbitals on which that acts, which here are orthogonalised pseudo-atomic ones.", "In this calculation it is a metal. The moments on I1 (0.19 μB) and I2 (0.14 μB) count as induced, and not as spins. Induced moments are by Hirshfeld's partitioning.", "All of one atom's couplings add up to: Eu +14.7 meV. The model fades them out between 12 and 24 Å, and each sum is of the faded ones, though the chief couplings are given whole.", "Cooled in UppASD, the model ends in a spiral with a period of about 40 Å, 0.45 meV per spin below this order. That gain is 5.7% of the cooled state's energy. In that state the Eu–Eu pairs at 5.39 Å that are parallel in this order have a mean cosine of +0.71, and the Eu–Eu pairs at 13.11 Å that are parallel in this order have a mean cosine of 0.00.", "In a classical Monte Carlo (UppASD) the cooled state orders at 39 K, against 60 K in mean field. Since that state isn't the collinear order that was calculated, neither of its temperatures is given as a value. Couplings from small turns may not hold so far from the calculated order, so they suggest only that turning some spins would lower it.", "The response is on a k-mesh of 324 points, with a smearing of 0.1 eV.", "A metal's distant couplings converge slowly. In our test on 142 metals of up to 16 atoms, by the force theorem, a k-mesh 1.5 times as fine, with the couplings faded out by 36 Å, changed the mean-field temperature by a median 1%. It changed those stiffnesses and magnon speeds that we would give as values by a median 3%, and one in ten by over 14%, and it reversed the order's stability against small turns in 9 of the metals.", "The remaining notes are on the crystal's structure and ground state.", "The magnetic order is undecided, since the lowest states are too close to rank with confidence.", "r²SCAN puts europium's filled 4f states too high, which often closes a gap, and then makes its magnetic order unreliable. In that functional the crystal's electrons nearly fill whole bands, so the real one may well be a semiconductor.", "r²SCAN+rVV10 can choose the wrong magnetic order in a metal."]}, "run_times": {"this_property": ["r²SCAN+U single point (8 atoms, 81 k-points, spin-polarised, light settings): 33 s on 4 vCPUs (Intel Xeon).", "r²SCAN+U single point with exchange couplings (8 atoms, 324 k-points, spin-polarised): 14 min on 8 vCPUs (Intel Xeon).", "UppASD, classical Heisenberg Monte Carlo temperature scan with the model's ground state (2 spins and 388 couplings per cell, supercells of some thousands of spins): 3.5 min on 2 vCPUs (AMD EPYC).", "Together these used 2.1 vCPU-hours."]}}